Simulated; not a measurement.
{"material": "perovskite CaTiO₃ with 4 Bi for Ca and 4 Sc for Ti in 8 formula units, with its cations in a quasi-random order, stress-free", "wanted": "its permittivity, soft modes and gap, as a capacitor's dielectric", "series": ["perovskite CaTiO₃ with 4 M for Ca and 4 Sc for Ti in 8 formula units, with its cations in a quasi-random order, stress-free: M changes", "perovskite ATiO₃ with 4 Bi for A and 4 Sc for Ti in 8 formula units, with its cations in a quasi-random order, stress-free: A changes", "perovskite CaTiO₃ with n times 1 Bi for Ca and 1 Sc for Ti, with its cations in a quasi-random order, stress-free: the share changes"], "method": "Plane-wave PAW DFT in VASP 6.6.1 (a patched build, r10 and r13), at 0 K and without spin, in a neutral periodic cell, Ca₄Bi₄Ti₄Sc₄O₂₄. It has a cutoff of 600 eV, mostly the GW potentials, a correction for Pulay stress, and 8 k-points, moved a quarter of a step off Γ. Its cations' order is the one in that cell whose pair correlations are nearest to a random alloy's. The learned potential PET-MAD searched for distortions from 34 shaken starts, and PBEsol relaxed its lowest 3 minima and went on from the lowest. As the cell repeats, its added Bi and Sc atoms form an endless network of sites under 4 Å apart. Each functional relaxed the atoms and the lattice itself, and went on downhill wherever a vibration at Γ was unstable, alone or with a strain, whose stiffness was taken from the learned potential. So only distortions with this cell's period were tried. Force constants are by central differences: along all 117 directions in PBEsol, and along the soft and polar ones (22 in r²SCAN+rVV10 and 20 in the LDA) in the others, with PBEsol's between the rest. Optical permittivities and Born charges are by perturbation theory, which VASP doesn't have for meta-GGAs. So each permittivity that is labelled r²SCAN+rVV10 has that functional's structure and forces, but PBEsol's optical part and Born charges on that structure. For fields of 1 MV/cm, the atoms are relaxed at fixed strain under the field's forces on their zero-field Born charges, with the symmetry that the field leaves. Gaps are on a finer mesh through Γ. A hybrid's is for the r²SCAN+rVV10 structure, as PBEsol's gap there plus the hybrid's change from it on a coarse mesh. The dielectric-dependent hybrid is PBE0 with its share of exact exchange set to 1 over PBEsol's mean optical permittivity there.", "definitions": "Permittivities are relative and at fixed strain, for one domain with classical ions at 0 K, and have no part from moving walls, hopping defects or carriers. a, b and c are the conventional axes of the ideal perovskite structure, as this cell deforms them. Where it shears them, values along a, b and c are along the three perpendicular directions that lie nearest to them. A mean is a third of the trace. A numerical range is for every force constant being 0.1 eV/Å² stiffer or softer, and a permittivity is given as over a value where a direction that carries a dipole is too flat to resolve. The permittivity between two fields is the change in electric displacement over the change in field, each applied to the relaxed cell. An axis's soft mode is the lowest transverse vibration that gives at least a tenth of the ions' permittivity along it, or else the one that gives most. Where several give about a tenth, a slight change in the forces can change which that is. A negative frequency is an imaginary one. A polar distortion is one that allows a polarisation which the ions on their ideal sites wouldn't, and may be only a dopant's off-centring. Shifts are from the nearest ideal sites, less the anions' mean shift. Their polarisation has no part from the electrons, and includes that of the atoms that move around a dopant or vacancy, which isn't ferroelectricity. Space groups hold within 0.012 Å, and coordinations are Hoppe's effective ones. A cell's framework is the bonds of the cations on Ti's sites, up to 1.3 times each one's mean length. The cell counts as its phase while it keeps most of the ideal framework's bonds, gains few others, and keeps roughly its shape, so it may be tilted, distorted, or rebuilt around a dopant.", "known_errors": ["Against measurements, where the first method is judged by marks that were set beforehand. In these checks alone, a cell with any polar distortion counts as having a 1/ε of 0, since none of the measured crystals is ferroelectric.", "1/ε of titanates and KTaO₃ at room temperature, in r²SCAN+rVV10, PBEsol and the LDA: 5 values are off by a mean 46%, 61% and 32%, or with signs −43%, −61% and −12% (mark 20%). That misses. Scored again afterwards, with each polar cell's own permittivity: 5 values are off by a mean 36%, 42% and 32%, or with signs −33%, −41% and −12%.", "1/ε of rutile, titanates and BaZrO₃ under 50 K, in r²SCAN+rVV10, PBEsol and the LDA: 6 values are off by a mean 32%, 49% and 31%, or with signs −27%, −49% and −2.7% (mark 20%). That misses.", "1/ε between undoped oxides or their axes, in r²SCAN+rVV10, PBEsol and the LDA: 20 changes are off by 23%, 24% and 26% of their mean size (mark 50%); the sign is right in 20, 20 and 20 of 20 (mark 80%). That passes. Scored again afterwards, with each polar cell's own permittivity: 20 changes are off by 24%, 26% and 26% of their mean size; the sign is right in 20, 19 and 20 of 20.", "1/ε with doping or alloying, in rutile, perovskites and MgO, where Al in rutile has only a sign, in r²SCAN+rVV10, PBEsol and the LDA: 7 changes are off by 132%, 122% and 136% of their mean size (mark 50%); the sign is right in 8, 5 and 7 of 10 (mark 80%). That misses. Scored again afterwards, with each polar cell's own permittivity: 7 changes are off by 62%, 72% and 63% of their mean size; the sign is right in 8, 6 and 7 of 10.", "Whether a crystal, alloy or strained film is ferroelectric when cold, in r²SCAN+rVV10, PBEsol and the LDA: it's right in 17, 15 and 17 of 19 (mark 80%). That passes.", "SrTiO₃'s permittivity between ±1 MV/cm at room temperature, from a fit that is probably extrapolated, and which of two directions in rutile a field lowers more, in r²SCAN+rVV10, PBEsol and the LDA: 1 value is off by 39%, 54% and 17%, or with signs 39%, 54% and 17% (mark 30%); the sign is right in 1, 1 and 1 of 1 (mark 100%). That misses.", "Undoped oxides' soft modes at room temperature, in r²SCAN+rVV10, PBEsol and the LDA: 11 values are off by a mean 17%, 27% and 15%, or with signs −14%, −27% and −9% (mark 15%). That misses.", "Undoped oxides' lattice constants at room temperature, in r²SCAN+rVV10, PBEsol and the LDA: 12 values are off by a mean 0.2%, 0.3% and 1.2%, or with signs −0.2%, −0.3% and −1.2% (mark 0.5%). That passes.", "Undoped oxides' optical permittivity, which for the first method is PBEsol's on its structure, in r²SCAN+rVV10, PBEsol and the LDA: 7 values are off by a mean 15%, 16% and 15%, or with signs 15%, 16% and 15% (mark 10%). That misses.", "Undoped oxides' gaps, mostly optical ones, in HSE06, the dielectric-dependent hybrid, r²SCAN+rVV10, PBEsol and the LDA: 18 values are off by a mean 8%, 6%, 29%, 42% and 40%, or with signs −2.6%, 3.0%, −29%, −42% and −40% (mark 10%); 11 changes are off by 38%, 20%, 38%, 48% and 43% of their mean size (mark 50%); the sign is right in 10, 11, 10, 9 and 10 of 11 (mark 80%). That passes.", "Undoped CaTiO₃'s permittivity in r²SCAN+rVV10 is about 290 to 590 along its axes, against a measured 170 at room temperature (quoted by Železný and others).", "A ferroelectric cell's permittivity is that of one frozen domain. So a dopant or strain that makes it more polar can lower it here, and yet raise it at room temperature, by bringing the Curie point nearer. No such permittivity has a check against measurements.", "A finer k-mesh moved a soft mode's force constant by up to 0.1 eV/Å² in rutile, anatase and SrTiO₃, which is about 3% of a permittivity of 100, and 30% of one of 1,000. Equivalent axes can differ by as much. Four cases were repeated whole on finer meshes, which moved their gaps by under 1%.", "In the first 63 repeats in Quantum ESPRESSO, with other potentials, PBEsol's 1/ε differed by a median 3%. Soft crystals differed more: KTaO₃'s permittivity was about 330 here and 2,500 there, and BaO's 109 and 75.", "A doped cell is one arrangement, and not an average over them. So the arrangement, and the cell's shape, can decide the sign of a change, and of a trend with the share.", "The learned potential slightly favours polar forms. Of the first 135 cells that were searched again from another seed, two ended lower, by 1 and 4 meV per formula unit. "], "doubts": ["Some of these results are doubtful; see the notes after them."], "static_permittivity_along_a_b_c": {"r²SCAN+rVV10": [50.7, 50.7, 49.3], "PBEsol": [41.9, 41.9, 49.4], "LDA": [46.0, 46.0, 55.9]}, "mean_static_permittivity": {"r²SCAN+rVV10": 50.2, "PBEsol": 44.4, "LDA": 49.3}, "principal_static_permittivities": {"r²SCAN+rVV10": [41.9, 54.2, 54.6], "PBEsol": [36.8, 45.3, 51.1], "LDA": [45.9, 46.0, 55.9]}, "optical_permittivity_along_a_b_c": {"PBEsol on the r²SCAN+rVV10 structure": [5.87, 5.87, 5.87], "PBEsol": [5.85, 5.85, 5.82], "LDA": [5.94, 5.94, 5.94]}, "along c (the most polarisable axis in PBEsol)": {"static_permittivity's_numerical_range": {"r²SCAN+rVV10": [46.5, 53.6], "PBEsol": [45.0, 59.0], "LDA": [49.8, 71.4]}, "permittivity_between_fields_of_±1_MV_per_cm": {"r²SCAN+rVV10": 50.0, "PBEsol": 52.1, "LDA": 57.0}, "polarisation_gained_in_each_field_uC_per_cm2": {"r²SCAN+rVV10": [4.41, 4.27], "PBEsol": [5.14, 3.92], "LDA": [4.8, 5.11]}, "energy_stored_in_each_field_J_per_cm3": {"r²SCAN+rVV10": [2.22, 2.14], "PBEsol": [2.74, 1.9], "LDA": [2.39, 2.59]}}, "soft_mode_along_a_b_c_per_cm": {"r²SCAN+rVV10": [62, 62, 56], "PBEsol": [165, 165, 50], "LDA": [76, 76, 46]}, "its_share_of_the_ions'_permittivity": {"r²SCAN+rVV10": [0.11, 0.11, 0.15], "PBEsol": [0.09, 0.09, 0.2], "LDA": [0.1, 0.1, 0.28]}, "the_cell's_lowest_and_highest_optical_vibration_per_cm": {"PBEsol": [50, 767]}, "gap_eV": {"r²SCAN+rVV10": 2.94, "PBEsol": 2.6, "LDA": 2.46, "HSE06": 3.91, "dielectric-dependent hybrid": 3.98}, "dielectric-dependent_hybrid's_share_of_exact_exchange": 0.17, "space_group": {"r²SCAN+rVV10": "Cc, whose arrangement is itself polar", "PBEsol": "Cc, whose arrangement is itself polar", "LDA": "Cc, whose arrangement is itself polar"}, "a_b_c_A": {"r²SCAN+rVV10": [3.941, 3.941, 3.958], "PBEsol": [3.942, 3.942, 3.961], "LDA": [3.894, 3.894, 3.918]}, "angles_deg": {"r²SCAN+rVV10": [90.5, 90.5, 89.5], "PBEsol": [90.7, 90.7, 89.3], "LDA": [90.4, 90.4, 89.6]}, "volume_per_formula_unit_A3": {"r²SCAN+rVV10": 61.46, "PBEsol": 61.53, "LDA": 59.41}, "mean_polar_shift_of_Ti_along_a_b_c_A": {"r²SCAN+rVV10": [0.1, 0.1, -0.134], "PBEsol": [0.113, 0.113, -0.163], "LDA": [0.097, 0.097, -0.142]}, "polarisation_of_the_ions'_shifts_by_formal_charges_uC_per_cm2": {"r²SCAN+rVV10": 47.8, "PBEsol": 53.7, "LDA": 48.3}, "mean_angle_at_the_anions_that_join_octahedra_deg": {"r²SCAN+rVV10": 151.8, "PBEsol": 151.4, "LDA": 151.4}, "what_explains_them_in_r²SCAN+rVV10": {"by_element": {"Ca": {"mean_bond_A": 2.439, "shortest_bond_A": 2.307, "coordination": 6.2, "largest_shift_A": 0.4, "mean_PBEsol_born_charge_along_a_b_c_e": [2.6, 2.6, 2.7]}, "Bi": {"mean_bond_A": 2.368, "shortest_bond_A": 2.253, "coordination": 5.8, "largest_shift_A": 0.57, "mean_PBEsol_born_charge_along_a_b_c_e": [4.54, 4.54, 4.54]}, "Ti": {"mean_bond_A": 1.942, "shortest_bond_A": 1.827, "coordination": 5.4, "largest_shift_A": 0.28, "mean_PBEsol_born_charge_along_a_b_c_e": [5.72, 5.72, 5.77]}, "Sc": {"mean_bond_A": 2.084, "shortest_bond_A": 2.018, "coordination": 5.8, "largest_shift_A": 0.24, "mean_PBEsol_born_charge_along_a_b_c_e": [4.25, 4.25, 4.16]}, "O": {"largest_shift_A": 0.7, "mean_PBEsol_born_charge_along_a_b_c_e": [-2.85, -2.85, -2.86]}}, "framework's_bonds": {"ideal": 48, "lost": 0, "new": 0}, "valence_edge": {"over_the_mean_potential_at_the_oxygen_cores_eV": 122.35, "elements'_shares": {"O": 0.72, "Bi": 0.26}}, "conduction_edge": {"over_the_mean_potential_at_the_oxygen_cores_eV": 125.29, "elements'_shares": {"Ti": 0.86, "O": 0.09}}}, "changes": {"from": "perovskite CaTiO₃, stress-free", "1000 over the mean static permittivity": {"r²SCAN+rVV10": 17.9, "PBEsol": 22.3, "LDA": 15.1, "methods_agree_on_the_sign": "yes", "note": "In PBEsol this change is only an estimate, since a direction in the cell that it's compared with is too flat to resolve. With a force constant of 0.02 eV/Å² there, 1000 over that cell's permittivity is 0.2, but it could be from 0 to 0.9."}, "the permittivity between fields of ±1 MV/cm along the most polarisable axis": {"r²SCAN+rVV10": -141.0, "PBEsol": -155.9, "LDA": -92.0, "methods_agree_on_the_sign": "yes"}, "the gap, in eV": {"r²SCAN+rVV10": 0.1, "PBEsol": 0.17, "LDA": 0.04, "HSE06": -0.06, "dielectric-dependent hybrid": 0.12, "methods_agree_on_the_sign": "no"}}, "r²SCAN+rVV10_structure": {"cell_A": [[7.881, 0.031, -0.032], [0.031, 7.881, -0.032], [-0.032, -0.032, 7.917]], "fractional_positions": {"Ca": "0.0195 0.0296 0.9948; 0.0296 0.0195 0.4948; 0.0361 0.5070 0.9962; 0.5070 0.0361 0.4962", "Bi": "0.0243 0.5200 0.4534; 0.5200 0.0243 0.9534; 0.5234 0.5259 0.9666; 0.5259 0.5234 0.4666", "Ti": "0.2649 0.2437 0.2344; 0.2437 0.2649 0.7344; 0.2438 0.7598 0.7496; 0.7598 0.2438 0.2496", "Sc": "0.2546 0.7629 0.2457; 0.7629 0.2546 0.7457; 0.7494 0.7640 0.2541; 0.7640 0.7494 0.7541", "O": "0.2278 0.2543 0.9992; 0.9876 0.2992 0.2403; 0.1888 0.0113 0.2418; 0.2543 0.2278 0.4992; 0.0113 0.1888 0.7418; 0.2992 0.9876 0.7403; 0.2861 0.7304 0.9929; 0.9966 0.6863 0.2246; 0.2770 0.4886 0.2744; 0.1803 0.7536 0.5104; 0.0098 0.7942 0.8103; 0.1976 0.4924 0.7415; 0.7536 0.1803 0.0104; 0.4924 0.1976 0.2415; 0.7942 0.0098 0.3103; 0.7304 0.2861 0.4929; 0.4886 0.2770 0.7744; 0.6863 0.9966 0.7246; 0.6764 0.7829 0.0070; 0.4967 0.7795 0.3388; 0.6847 0.4889 0.2241; 0.7829 0.6764 0.5070; 0.4889 0.6847 0.7241; 0.7795 0.4967 0.8388"}}, "notes_on_the_results": {"doubts": ["In r²SCAN+rVV10, PBEsol and the LDA the cell is polar, so its permittivity may be a frozen ferroelectric's, and far from that at room temperature."]}, "run_times": ["a search with the learned potential PET-MAD, 3 runs (20 to 40 atoms): 93 to 264 s each on 16 vCPUs (AMD EPYC).", "PBEsol relaxation in VASP, 4 runs (40 atoms): 323 to 456 s each on 32 vCPUs (AMD EPYC, Intel Xeon).", "PBEsol forces on displaced atoms in VASP, 7 runs (40 atoms): 1,316 to 2,705 s each on 32 vCPUs (AMD EPYC, Intel Xeon).", "r²SCAN+rVV10 relaxation in VASP, 2 runs (40 atoms): 1,127 to 1,247 s each on 32 vCPUs (AMD EPYC).", "PBEsol permittivity and Born charges by perturbation theory in VASP, 2 runs (40 atoms): 2,105 to 2,213 s each on 32 vCPUs (AMD EPYC).", "r²SCAN+rVV10 forces on displaced atoms in VASP, 7 runs (40 atoms): 897 to 1,685 s each on 32 vCPUs (AMD EPYC, Intel Xeon).", "LDA relaxation in VASP (40 atoms): 433 s on 32 vCPUs (Intel Xeon).", "LDA forces on displaced atoms in VASP, 3 runs (40 atoms): 228 to 1,556 s each on 32 vCPUs (AMD EPYC, Intel Xeon).", "r²SCAN+rVV10 relaxation under constant forces in VASP, 3 runs (40 atoms): 1,664 to 1,887 s each on 32 vCPUs (AMD EPYC, Intel Xeon).", "r²SCAN+rVV10 levels on a fine mesh in VASP (40 atoms): 928 s on 32 vCPUs (AMD EPYC).", "PBEsol relaxation under constant forces in VASP, 2 runs (40 atoms): 472 to 871 s each on 32 vCPUs (AMD EPYC, Intel Xeon).", "PBEsol levels on a fine mesh in VASP, 2 runs (40 atoms): 537 to 722 s each on 32 vCPUs (AMD EPYC).", "LDA permittivity and Born charges by perturbation theory in VASP (40 atoms): 4,852 s on 32 vCPUs (Intel Xeon).", "LDA relaxation under constant forces in VASP, 2 runs (40 atoms): 448 to 551 s each on 32 vCPUs (AMD EPYC).", "LDA levels on a fine mesh in VASP (40 atoms): 565 s on 32 vCPUs (AMD EPYC).", "HSE06 single point in VASP, 3 runs (20 to 40 atoms): 455 to 1,130 s each on 32 vCPUs (AMD EPYC, Intel Xeon).", "dielectric-dependent hybrid single point in VASP (40 atoms): 837 s on 32 vCPUs (AMD EPYC).", "PBEsol relaxation in VASP, 7 runs (20 atoms): 103 to 335 s each on 16 vCPUs (AMD EPYC, Intel Xeon).", "PBEsol forces on displaced atoms in VASP, 6 runs (20 atoms): 582 to 1,398 s each on 16 vCPUs (AMD EPYC, Intel Xeon).", "r²SCAN+rVV10 relaxation in VASP, 4 runs (20 atoms): 630 to 1,327 s each on 16 vCPUs (AMD EPYC, Intel Xeon).", "PBEsol permittivity and Born charges by perturbation theory in VASP, 3 runs (20 atoms): 872 to 1,211 s each on 16 vCPUs (AMD EPYC).", "r²SCAN+rVV10 forces on displaced atoms in VASP, 5 runs (20 atoms): 498 to 1,066 s each on 16 vCPUs (AMD EPYC, Intel Xeon).", "LDA relaxation in VASP, 5 runs (20 atoms): 139 to 851 s each on 16 vCPUs (AMD EPYC, Intel Xeon).", "LDA forces on displaced atoms in VASP, 5 runs (20 atoms): 151 to 638 s each on 16 vCPUs (AMD EPYC).", "PBEsol levels on a fine mesh in VASP, 2 runs (20 atoms): 107 to 255 s each on 16 vCPUs (AMD EPYC, Intel Xeon)."]}